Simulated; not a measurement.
{"material": "amorphous SiO₂/largely crystalline HfO₂ with an oxide layer of Al", "family": "dipole layers between amorphous silica and largely crystalline hafnia", "design": {"dopant": "Al", "codopant": null, "share": 50}, "added_cations_1e14_per_cm2": {"Al": 7.26}, "method": "Learned potentials made this structure. NEP89 quenched the two films, and PET-MAD relaxed them, and then, with every mass set to 25 u, melted the middle of the stack at 5000 K, held it at 3200 K for 4.5 ps, cooled it to 1400 K in 9 ps and then to 100 K, and relaxed it. r²SCAN at 500 eV (PAW, Γ point, dipole correction) then relaxed it for up to 12 steps, towards 0.12 eV/Å. Atoms tagged 0 stayed where the potentials put them, and those tagged 2 moved as one body. The undoped stacks' and crystalline oxides' values were calculated beforehand in the DFT code, with the same PAW files. A threshold shift is the vacuum step of a blank, which is the same stack with a layer of HfO₂, less this stack's.", "check_against_measurements": "This method missed its check: for six elements, differences between mean shifts were 0.32 V off, where 0.25 was allowed and predicting no change gives 0.44. That supports a large change's direction, and not its size. The other quantities are unchecked. Measured with Al alone, in other stacks: +40 mV for each 10¹⁴/cm² (Suarez-Segovia et al., IEEE Electron Device Letters), and +0.12 V for 0.56 nm of its oxide (Zheng et al., IEEE Transactions on Electron Devices, 2022).", "limits": "There is no silicon channel, gate metal or fixed charge, and the layer was put at the interface by hand. The potentials have no explicit long-range electrostatics. PET-MAD's energies favour large dipoles more than r²SCAN's do, so it probably exaggerates differences between layers. The slab's free faces can set its gap. The melt's height is fixed by an assumed volume for each oxide, which the added thickness mostly repeats.", "note": "This is one small glass. Its step scatters from glass to glass by 0.6 to 1.2 V, depending on the layer, so only the mean of many is a prediction. A state's shares are as the DFT code divides it among the atoms, and another division would give other shares.", "zero_of_the_shifts": "The blank only adds HfO₂ to HfO₂, which should shift nothing, yet its vacuum step lies 0.26 ± 0.05 V from that of the stack with no layer, for an unknown cause. So the zero of these shifts is unsure by about that much, and those from the blank were mostly more negative than the measured ones.", "threshold_shift_of_all_cells_V": {"mean": 0.183, "standard_error": 0.08, "cells": 128, "mean_from_the_stack_with_no_layer": 0.448}, "r2SCAN": {"vacuum_step_hafnia_less_silica_eV": -2.91, "slab_gap_eV": 2.965, "highest_filled_state_shares": {"O": 0.96, "Si": 0.04, "Hf": 0.0, "Al": 0.0}, "lowest_empty_state_shares": {"O": 0.4, "Si": 0.0, "Hf": 0.6, "Al": 0.0}, "threshold_shift_V": 1.088, "largest_force_left_eV_per_angstrom": 0.092, "dopants": {"Al": {"effective_coordination_number": 4.18, "oxygen_bond_angstrom": 1.786, "share_of_its_oxygens_on_Si": 0.33, "share_of_its_oxygens_on_Hf": 0.63}}, "Si_O_Si_bridges": 43, "oxygens_on_one_Si": 10, "O_O_bonds": 0}, "structure_from_the_learned_potentials": {"cell_angstrom": [10.5, 10.5, 28.0], "elements": "O O Si O O O O O O Si Si Si Si O O Si O Si O O O Si Si O O Si O O Si O O O O Si O Si Si O O Si O O O O O O O O Si O O O Si O O O O Si Si Si Si O Si Si O O O O O Si O O Hf O O Hf O Hf Hf O O O Hf Hf O O Hf O Hf O Hf O O O Hf O Hf O O O O O Hf O O O O O O O O O O O O O O O O Hf O O Hf Hf O O O Hf O O Hf Hf O O O Hf O O Hf Hf O Hf Hf Hf Al Al Al Al O O Al O O Al O Al O O O O O O O Al", "tags": "11001001010010001110111011101010100111100110100101100101011000010011101021212121212121112222221211111221222211121111211111121122221122221221212211111111111111111111", "positions_angstrom": [[10.484, 2.703, 10.006], [4.302, 8.428, 9.695], [0.344, 5.976, 6.003], [9.718, 9.804, 5.191], [4.291, 4.539, 10.31], [4.152, 6.838, 7.69], [7.251, 0.693, 5.075], [9.823, 2.489, 12.449], [0.529, 8.757, 7.31], [7.472, 0.367, 10.957], [0.458, 9.596, 8.682], [3.5, 6.407, 6.262], [3.77, 5.401, 14.299], [6.832, 5.11, 6.553], [0.654, 3.058, 7.734], [5.507, 4.121, 6.421], [6.867, 10.316, 9.561], [9.434, 8.518, 11.157], [7.831, 5.676, 8.889], [6.113, 8.684, 7.695], [3.727, 10.396, 11.239], [4.2, 3.258, 9.248], [7.909, 5.771, 10.501], [4.323, 5.068, 5.806], [0.041, 8.31, 12.292], [3.096, 9.057, 10.585], [1.982, 1.796, 11.186], [5.189, 3.599, 7.929], [1.103, 2.161, 8.954], [5.562, 2.706, 5.549], [2.686, 2.738, 8.877], [8.28, 10.356, 7.279], [6.404, 0.539, 12.164], [6.818, 10.139, 7.962], [4.544, 0.043, 5.159], [3.587, 1.473, 11.401], [6.151, 3.501, 14.0], [5.969, 3.793, 12.424], [9.815, 8.982, 9.624], [5.759, 1.071, 5.712], [3.595, 9.379, 7.31], [6.39, 5.917, 11.081], [3.824, 2.042, 12.9], [9.48, 6.137, 6.932], [4.635, 2.067, 10.282], [8.721, 3.647, 7.283], [3.735, 7.748, 5.3], [1.825, 9.323, 9.602], [0.486, 8.895, 5.676], [8.646, 4.409, 11.006], [8.66, 7.105, 10.975], [1.92, 6.02, 6.48], [4.563, 8.34, 8.114], [8.082, 1.826, 10.603], [1.916, 9.595, 5.231], [2.7, 8.215, 11.892], [0.292, 7.362, 5.106], [5.188, 4.981, 11.601], [6.39, 0.413, 13.772], [8.717, 0.44, 5.807], [3.476, 9.358, 5.681], [0.119, 4.393, 5.524], [10.071, 3.192, 6.518], [9.231, 2.893, 11.007], [9.642, 1.796, 5.806], [0.574, 0.648, 8.306], [4.231, 5.692, 12.772], [5.094, 10.054, 14.205], [3.159, 1.642, 15.734], [8.234, 5.179, 7.42], [8.49, 9.773, 11.581], [5.866, 0.78, 7.309], [6.606, 5.803, 21.398], [6.737, 8.226, 18.622], [4.858, 6.917, 21.107], [6.38, 6.708, 17.271], [6.605, 4.43, 22.87], [4.891, 3.895, 18.787], [1.359, 3.14, 22.498], [4.838, 5.275, 17.35], [3.108, 4.43, 22.869], [6.22, 7.678, 15.578], [8.358, 8.39, 22.494], [1.584, 0.414, 15.201], [1.36, 9.645, 20.911], [4.61, 7.797, 17.417], [8.368, 4.303, 18.815], [6.324, 1.95, 14.375], [3.106, 5.803, 21.395], [3.107, 9.68, 22.87], [10.107, 0.557, 21.394], [10.107, 4.433, 22.871], [3.108, 1.99, 22.925], [6.608, 7.239, 22.923], [1.413, 9.48, 18.798], [1.359, 4.394, 20.914], [10.173, 6.961, 17.576], [10.047, 5.61, 19.179], [3.05, 5.415, 19.264], [0.872, 3.04, 16.814], [5.093, 2.117, 17.61], [8.356, 4.395, 20.915], [8.358, 3.139, 22.497], [10.071, 8.262, 19.09], [10.108, 1.991, 22.922], [3.106, 7.239, 22.92], [4.858, 1.668, 21.107], [10.108, 7.242, 22.922], [10.11, 0.496, 15.745], [3.632, 6.673, 15.268], [2.386, 9.114, 14.69], [8.356, 9.644, 20.91], [2.417, 4.488, 14.508], [10.068, 0.302, 19.13], [6.502, 0.196, 19.257], [3.234, 0.277, 19.244], [8.357, 6.919, 21.106], [1.29, 5.547, 17.287], [6.663, 5.496, 19.211], [4.461, 8.708, 15.435], [3.004, 8.183, 19.175], [8.575, 3.138, 17.007], [10.053, 1.679, 17.527], [6.607, 0.554, 21.397], [10.113, 3.018, 19.096], [4.315, 10.144, 17.022], [10.107, 9.683, 22.863], [1.358, 8.39, 22.494], [4.857, 9.641, 20.913], [1.359, 1.671, 21.107], [8.354, 9.435, 18.787], [1.339, 4.078, 18.725], [4.858, 4.392, 20.912], [6.608, 1.989, 22.923], [6.608, 9.68, 22.869], [4.858, 8.387, 22.496], [4.678, 3.987, 14.678], [8.357, 1.67, 21.106], [3.107, 0.554, 21.398], [2.985, 6.659, 17.685], [1.357, 6.919, 21.105], [4.752, 9.294, 18.834], [10.106, 5.805, 21.398], [4.858, 3.138, 22.496], [8.555, 4.454, 15.778], [6.666, 1.516, 18.064], [8.627, 10.041, 15.825], [3.256, 2.749, 14.363], [6.844, 2.966, 19.053], [1.572, 0.482, 17.382], [0.904, 3.852, 15.215], [8.923, 8.595, 16.847], [1.068, 0.104, 13.204], [0.856, 1.72, 12.546], [10.05, 4.853, 15.089], [3.429, 1.304, 17.548], [2.996, 2.929, 18.528], [1.358, 2.369, 14.188], [8.043, 0.538, 17.323], [8.328, 5.746, 17.106], [7.668, 10.223, 14.462], [7.203, 4.428, 14.752], [1.389, 8.049, 17.268], [1.537, 8.901, 12.964]]}, "structure_after_r2SCAN": {"cell_angstrom": [10.5, 10.5, 28.0], "elements": "O O Si O O O O O O Si Si Si Si O O Si O Si O O O Si Si O O Si O O Si O O O O Si O Si Si O O Si O O O O O O O O Si O O O Si O O O O Si Si Si Si O Si Si O O O O O Si O O Hf O O Hf O Hf Hf O O O Hf Hf O O Hf O Hf O Hf O O O Hf O Hf O O O O O Hf O O O O O O O O O O O O O O O O Hf O O Hf Hf O O O Hf O O Hf Hf O O O Hf O O Hf Hf O Hf Hf Hf Al Al Al Al O O Al O O Al O Al O O O O O O O Al", "tags": "11001001010010001110111011101010100111100110100101100101011000010011101021212121212121112222221211111221222211121111211111121122221122221221212211111111111111111111", "positions_angstrom": [[10.448, 2.763, 9.988], [4.325, 8.386, 9.694], [0.344, 5.976, 6.003], [9.718, 9.804, 5.191], [4.223, 4.415, 10.26], [4.152, 6.838, 7.69], [7.251, 0.693, 5.075], [9.725, 2.394, 12.364], [0.529, 8.757, 7.31], [7.471, 0.411, 10.89], [0.458, 9.596, 8.682], [3.5, 6.407, 6.262], [3.6, 5.222, 14.095], [6.832, 5.11, 6.553], [0.654, 3.058, 7.734], [5.507, 4.121, 6.421], [6.876, 10.268, 9.553], [9.344, 8.527, 11.116], [7.829, 5.669, 8.886], [6.113, 8.684, 7.695], [3.659, 10.27, 11.254], [4.179, 3.186, 9.155], [7.841, 5.784, 10.483], [4.323, 5.068, 5.806], [-0.082, 8.167, 12.253], [3.074, 8.943, 10.538], [1.885, 1.619, 10.855], [5.189, 3.599, 7.929], [1.109, 2.154, 8.966], [5.562, 2.706, 5.549], [2.678, 2.74, 8.77], [8.28, 10.356, 7.279], [6.333, 0.55, 12.027], [6.818, 10.139, 7.962], [4.544, 0.043, 5.159], [3.513, 1.348, 11.187], [5.984, 3.356, 13.877], [5.902, 3.673, 12.308], [9.804, 8.976, 9.612], [5.759, 1.071, 5.712], [3.595, 9.379, 7.31], [6.309, 5.851, 11.023], [3.688, 2.005, 12.648], [9.48, 6.137, 6.932], [4.593, 1.914, 10.107], [8.721, 3.647, 7.283], [3.735, 7.748, 5.3], [1.816, 9.271, 9.58], [0.486, 8.895, 5.676], [8.614, 4.457, 11.042], [8.458, 7.185, 10.95], [1.92, 6.02, 6.48], [4.563, 8.34, 8.114], [8.006, 1.888, 10.492], [1.916, 9.595, 5.231], [2.65, 8.016, 11.777], [0.292, 7.362, 5.106], [5.134, 4.88, 11.499], [6.235, 0.301, 13.604], [8.717, 0.44, 5.807], [3.476, 9.358, 5.681], [0.119, 4.393, 5.524], [10.071, 3.192, 6.518], [9.164, 2.93, 10.942], [9.642, 1.796, 5.806], [0.574, 0.648, 8.306], [4.163, 5.594, 12.643], [4.94, 9.915, 13.961], [3.056, 1.44, 15.471], [8.234, 5.179, 7.42], [8.546, 9.888, 11.557], [5.866, 0.78, 7.309], [6.504, 5.42, 21.037], [6.669, 7.883, 18.219], [4.756, 6.533, 20.746], [6.261, 6.394, 16.823], [6.503, 4.047, 22.509], [4.802, 3.59, 18.43], [1.257, 2.756, 22.137], [4.729, 4.976, 16.992], [3.006, 4.047, 22.508], [6.046, 7.392, 15.167], [8.256, 8.006, 22.133], [1.474, 0.255, 14.905], [1.258, 9.261, 20.55], [4.532, 7.501, 17.081], [8.257, 3.994, 18.47], [6.168, 1.812, 14.283], [3.004, 5.42, 21.034], [3.005, 9.297, 22.509], [10.005, 0.173, 21.033], [10.005, 4.049, 22.51], [3.006, 1.606, 22.564], [6.506, 6.856, 22.562], [1.305, 9.149, 18.432], [1.257, 4.011, 20.553], [10.088, 6.632, 17.199], [9.972, 5.262, 18.82], [2.959, 5.078, 18.908], [0.743, 2.756, 16.478], [4.986, 1.805, 17.318], [8.254, 4.011, 20.554], [8.256, 2.756, 22.137], [9.967, 7.905, 18.731], [10.006, 1.608, 22.561], [3.004, 6.856, 22.56], [4.756, 1.284, 20.746], [10.006, 6.859, 22.561], [10.004, 0.25, 15.413], [3.4, 6.464, 15.083], [2.265, 8.937, 14.461], [8.254, 9.261, 20.549], [2.25, 4.317, 14.222], [9.975, -0.053, 18.789], [6.394, -0.154, 18.905], [3.137, -0.058, 18.904], [8.255, 6.535, 20.745], [1.207, 5.232, 16.931], [6.529, 5.134, 18.863], [4.325, 8.499, 15.12], [2.904, 7.864, 18.818], [8.508, 2.889, 16.664], [9.936, 1.384, 17.223], [6.505, 0.17, 21.036], [10.015, 2.681, 18.787], [4.214, 9.866, 16.704], [10.005, 9.299, 22.503], [1.256, 8.006, 22.133], [4.755, 9.258, 20.552], [1.257, 1.288, 20.746], [8.268, 9.088, 18.418], [1.236, 3.76, 18.373], [4.756, 4.009, 20.551], [6.506, 1.606, 22.562], [6.506, 9.297, 22.508], [4.756, 8.004, 22.135], [4.494, 3.818, 14.503], [8.255, 1.287, 20.745], [3.005, 0.17, 21.037], [2.892, 6.364, 17.334], [1.255, 6.536, 20.744], [4.669, 8.965, 18.481], [10.004, 5.421, 21.037], [4.756, 2.755, 22.135], [8.456, 4.238, 15.494], [6.552, 1.184, 17.741], [8.545, 9.782, 15.505], [3.107, 2.587, 14.136], [6.774, 2.622, 18.713], [1.467, 0.207, 17.074], [0.76, 3.661, 14.93], [8.86, 8.322, 16.48], [1.044, -0.034, 12.894], [0.75, 1.582, 12.257], [9.93, 4.701, 14.82], [3.318, 1.016, 17.254], [2.885, 2.607, 18.215], [1.256, 2.19, 13.922], [7.963, 0.26, 17.017], [8.234, 5.502, 16.819], [7.485, 10.042, 14.25], [6.969, 4.324, 14.682], [1.287, 7.748, 16.912], [1.457, 8.733, 12.781]]}, "run_times": ["melt and quench of 2 cells with the learned potential PET-MAD, 64 runs (164 atoms): 2,243 to 5,578 s each on 4 vCPUs (AMD EPYC, Intel Xeon).", "r²SCAN relaxation, 128 runs (164 atoms): 92 to 671 s each on 16 vCPUs (AMD EPYC, Intel Xeon).", "HSE06 single point, 4 runs (164 atoms): 344 to 856 s each on 16 vCPUs (AMD EPYC, Intel Xeon)."]}